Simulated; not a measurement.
{"formula": "SrS", "space_group": "Fm-3m", "property": "an insulator's quasiparticle gap, as photoemission measures it", "method": {"name": "G₀W₀, starting from the crystal as relaxed in r²SCAN+rVV10", "program": "dft", "settings": {"start": "PBE"}, "as_run": ["G₀W₀ from PBE, by the DFT code, on the structure that r²SCAN+rVV10 relaxed in the DFT code, with the screening's full dependence on frequency and without spin–orbit coupling or phonons."], "by_quantity": ["band gap, least direct gap: G₀W₀ from PBE"], "in_general": "One step of many-body perturbation theory corrects a starting functional's band edges for screened exchange and correlation. Excitons, phonons and spin–orbit coupling, which usually lower absorption edges, are left out. Started from r²SCAN it averaged 0.1 eV above 24 simple solids' measured gaps, and started from HSE06 0.3, scattering by 0.2. From r²SCAN, shallow filled d levels left gaps too narrow, by 1.4 eV in CuCl and 0.5 in ZnO, probably partly because our basis is incomplete. The DFT code calculates the quasiparticle levels. Our own scripts extrapolate them in plane waves and k-points, interpolate the corrections onto the crystal's denser bands, and for heavy atoms may estimate spin–orbit coupling from its effect in r²SCAN.", "caveats": ["One step of GW depends on its start. From PBE it usually leaves gaps too narrow, most with shallow filled d levels, or where it more than doubles PBE's gap."]}, "notes": ["G₀W₀ from PBE, by the DFT code, on the structure that r²SCAN+rVV10 relaxed in the DFT code, with the screening's full dependence on frequency and without spin–orbit coupling or phonons."], "values": {"band_gap_by_G₀W₀_from_PBE_in_eV": 4.13, "least_direct_gap_by_G₀W₀_from_PBE_in_eV": 4.65, "excess_of_the_least_direct_gap_over_the_band_gap_by_G₀W₀_from_PBE_in_eV": 0.52}, "structure": {"cell": {"a": 6.017}, "sites": [["Sr", "4a", 0, 0, 0], ["S", "4b", 0.5, 0.5, 0.5]], "relaxed_in": "r²SCAN+rVV10", "starting_structure": "a measured one from the Crystallography Open Database"}, "notes_on_the_results": {"notes": ["Band gap by G₀W₀: 4.13 eV, indirect, from Γ to X. The least direct gap is 4.65 eV, at X.", "In PBE, G₀W₀'s two edge states lie 2.48 eV apart. With bare exact exchange in place of PBE's exchange and correlation they would lie 9.5 eV apart, so screening takes back 5.4 eV. The quasiparticles' weights Z are 0.77 at the top and 0.82 at the bottom.", "Convergence: 128 k-points, with the screening and the empty bands cut off at 100 eV, give an unconverged 3.83 eV. Extrapolating the mesh, from 64 and 128 points, changes that by +0.03 eV. Extrapolating the basis, by runs with harder PAW files and cutoffs of up to 600 eV on a coarser mesh, changes it by +0.26 eV. The numerical error is about ±0.06 eV, mostly from the basis.", "Spin–orbit coupling narrows r²SCAN's gap by 0.03 eV."], "on_the_method": {"caveats": ["The numerical error is about ±0.06 eV, mostly from the basis."], "uncertainty_of_the_calculation": {"band gap": "0.06 eV"}}}, "run_times": {"this_calculation": ["G₀W₀@PBE quasiparticle energies with their ground state, 6 runs (2 atoms): from 1 s (2×2×2 k-mesh, 132 bands, 100 eV screening cutoff) to 2.1 min (2×2×2 k-mesh, 1,825 bands, 600 eV screening cutoff) on 4 vCPUs (AMD EPYC), summing to 3.1 min.", "r²SCAN single point, 2 runs (2 atoms): 1 s (6×6×6 k-mesh) and 1 s (9×9×9 k-mesh) on 4 vCPUs (Intel Xeon).", "r²SCAN single point with band energies, 2 runs (2 atoms, 6×6×6 k-mesh): 1 s (bands at 46 k-points) and 1 s (bands at 6 k-points) on 4 vCPUs (Intel Xeon).", "r²SCAN+SOC single point with band energies (2 atoms, 6×6×6 k-mesh, with a search for the band edges over many further k-points): 5 s on 4 vCPUs (Intel Xeon).", "Together these used 13 vCPU-minutes."]}}